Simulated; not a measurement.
{"formula": "TiNbSn", "space_group": "Cmcm", "property": "orbital make-up of the electronic states", "method": {"name": "r²SCAN, with Löwdin's projections of the states", "program": "our DFT code", "known_error": "In our tests on 61 crystals, our DFT code and VASP agreed within 0.05 eV on a centre and 1 point on a share nine times in ten, but another choice of orbitals often changes a share by 10 to 60% of itself, and typically moves a centre by 0.1 eV, or by 0.3 for an early metal's d and 0.7 for a metal's p."}, "notes": ["Our DFT code projects the states on free atoms' orbitals, made orthogonal by Löwdin's method, and our own script averages over energy, so counts and shares are approximate.", "A shell's centre is the mean energy of the middle 80% of its filled states, over all its element's atoms, and its marks are the means around their 10% and 90% points. Its count includes its share of the bonds, so a formally empty shell has one too.", "Energies are from the Fermi level, and states are counted down to −17 eV. A shell may have gaps between its marks, so its centre is a mean and needn't be a level. Weight in a distant band can pull a mark far out, and the centre too.", "Densities of states are of both spins, and are converged to about 5%, except beside narrow peaks and in dips. Those at the Fermi level are averaged over about 0.1 eV, so beside a steep edge they take in its tail.", "The rest of the states lies in shells that aren't named, such as most elements' outer s, or in no orbital, as between the atoms. Most metals' empty p shells aren't projected on, so their neighbours' counts and shares take in part of that weight.", "These states are calculated without spin–orbit coupling, which would split Sn 5p."], "caution": "The crystal's structure or ground state is in some doubt; see the notes after the results.", "values": {"filled_shells": {"Ti 3d": {"electrons_per_atom": 2.9, "centre_eV": -1.54, "lower_mark_eV": -4.2, "upper_mark_eV": -0.3}, "Nb 4d": {"electrons_per_atom": 4.4, "centre_eV": -1.89, "lower_mark_eV": -4.4, "upper_mark_eV": -0.6}, "Sn 5s": {"electrons_per_atom": 1.3, "centre_eV": -8.25, "lower_mark_eV": -9.6, "upper_mark_eV": -4.7}, "Sn 5p": {"electrons_per_atom": 3.0, "centre_eV": -3.24, "lower_mark_eV": -5.6, "upper_mark_eV": -1.3}}, "states_at_the_fermi_level_per_eV_per_atom": 0.5, "mean_states_per_eV_per_atom_in_ranges_from_the_fermi_level": {"−1.5 to 0 eV": 0.9, "−0.3 to 0 eV": 0.49, "0 to 0.3 eV": 0.54, "0 to 1.5 eV": 0.91}, "shares_at_the_fermi_level_percent": {"Ti 3d": 55, "Nb 4d": 32, "Sn 5p": 7, "the rest": 6}, "states_at_the_fermi_level_per_eV_per_atom_of_its_element": {"Ti 3d": 0.82, "Nb 4d": 0.48, "Sn 5s": 0.007, "Sn 5p": 0.1}}, "structure": {"cell": {"a": 3.519, "b": 14.007, "c": 4.547}, "sites": [["Ti", "4c", 0, 0.0733, 0.25], ["Nb", "4c", 0, 0.7381, 0.25], ["Sn", "4c", 0, 0.4014, 0.25]], "relaxed_in": "r²SCAN", "starting_structure": "a calculated one from the Open Quantum Materials Database"}, "ground_state": {"method": "r²SCAN", "program": "our DFT code", "energy_above_hull_meV_per_atom": 11, "magnetic_order": "antiferromagnetic"}, "notes_on_the_results": {"notes": ["Within 1.5 eV of the Fermi level the density of states, per eV and atom and averaged over about 0.1 eV, is highest (1.48) at the lower end of that range. Within 1.5 eV of the Fermi level it is lowest (0.46) at −0.10 eV.", "The remaining notes are on the crystal's structure and ground state.", "DFT often gives a metal weak moments that the real one lacks, so this one's may not be real."]}, "run_times": {"this_property": ["Our DFT code, r²SCAN single point with density of states (12 atoms, 200 k-points, 1,500-point k-mesh for the density of states, spin-polarised): 70 s on 16 vCPUs (AMD EPYC)."]}}